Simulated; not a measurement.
{"formula": "C4H5IN4O2", "space_group": "P-1", "property": "Bader charges", "method": {"name": "r²SCAN+rVV10, with Bader's analysis of the density", "program": "our DFT code", "known_error": "In our tests on over 100 crystals, our DFT code's and VASP's mean charges of an element differed by 0.01 e in the median, and by about 0.3 e at most, in perchlorates, where our DFT code's match a calculation with all the electrons."}, "notes": ["Sites are numbered by element in the order of the structure's list, and are given only where an element's atoms differ by 0.05 e or more.", "A Bader charge is not an oxidation state: in a salt it's usually smaller, and in an alloy it also counts how the atoms share the space.", "Our own script averages the atoms' charges, and gives any maximum of the density on a bond between two like atoms of a non-metal or metalloid to those atoms.", "The values leave out spin–orbit coupling.", "The remaining notes are on the crystal's structure and ground state.", "In a crystal of molecules, the gap in r²SCAN+rVV10 was typically 35 to 45% narrower than by G₀W₀ in our tests.", "With spin–orbit coupling a gap in r²SCAN+rVV10 is usually too narrow, so it needn't be nearer the real one than the gap without."], "structure": {"cell": {"a": 6.712, "b": 7.171, "c": 8.479, "alpha": 76.99, "beta": 67.36, "gamma": 82.27}, "sites": [["C", "2i", 0.0425, 0.2854, 0.4292], ["C", "2i", 0.2342, 0.2159, 0.4842], ["C", "2i", 0.336, 0.8953, 0.8974], ["C", "2i", 0.4353, 0.7566, 0.7963], ["H", "2i", -0.0083, 0.1704, 0.3907], ["H", "2i", 0.0921, 0.6711, 0.461], ["H", "2i", 0.0826, 0.4064, 0.3202], ["H", "2i", 0.1938, 0.0964, 0.5941], ["H", "2i", 0.2939, 0.3286, 0.5191], ["O", "2i", 0.0934, 0.7193, 0.1331], ["O", "2i", 0.1058, 0.0224, 0.1283], ["N", "2i", 0.1672, 0.8776, 0.0637], ["N", "2i", 0.4126, 0.145, 0.3426], ["N", "2i", 0.4195, 0.9599, 0.3291], ["N", "2i", 0.4272, 0.0643, 0.8163], ["I", "2i", 0.3871, 0.4718, 0.8218]], "relaxed_in": "r²SCAN+rVV10", "starting_structure": "a measured one from the Crystallography Open Database"}, "values": {"mean_charges_e": {"C": 0.38, "H": 0.06, "O": -0.49, "N": -0.3, "I": 0.4}, "charges_of_unlike_sites_e": {"C1": -0.02, "C2": 0.33, "C3": 0.89, "C4": 0.31, "N1": 0.32, "N2": -0.84, "N3": -0.05, "N4": -0.62}, "mean_basin_volumes_Å3": {"C": 8.8, "H": 6.3, "O": 15.8, "N": 10.6, "I": 42.0}}, "ground_state": {"method": "r²SCAN+rVV10", "program": "our DFT code", "energy_above_hull_meV_per_atom": 515, "magnetic_order": "none"}, "notes_on_the_results": {"notes": ["The remaining notes are on the crystal's structure and ground state.", "Its volume ends 5% smaller than in the measured structure from which it began. The calculation leaves out thermal and zero-point expansion."]}, "run_times": {"this_property": ["Our DFT code, r²SCAN+rVV10 single point with Bader charges (32 atoms, 112 k-points): 22 s on 16 vCPUs (AMD EPYC)."]}}